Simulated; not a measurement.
{"formula": "Sr2GaGeN", "space_group": "P2_1/m", "property": "point defect", "of": {"defect": "La on Sr's site", "site": ["Sr", "2e", 0.2016, 0.25, 0.9661]}, "method": {"name": "r²SCAN supercell at one k-point, searched from several starting structures in PBEsol, corrected for its size, and set against HSE06's band edges", "program": "VASP 6.6.1, with our DFT code for the band edges and the permittivity, and pydefect 0.10.1 for the correction", "known_error": "Twenty donors' levels were 0.15 eV from measured ones on average, but the seven deeper than 0.1 eV were 0.4 off and the worst 1.4; formation energies were 0.5 eV off for Schottky and Frenkel pairs, nearly all in halides, and a like calculation of neutral oxygen vacancies was 0.8 eV off."}, "notes": ["Charges from +1 to −1 were calculated, in a supercell of 50 atoms whose images lie 10.1 Å apart. There, at one mean-value k-point, away from Γ, VASP relaxed eleven defect structures with PBEsol, and then, with r²SCAN, the best at each charge that the defect held. A relaxation stops, often at its first step in the second functional, once it is predicted to gain under 4 meV more in the first or 8 meV in the second, and that gain is counted. One that runs out of steps may have up to 50 meV left. The size correction (after Kumagai and Oba) uses a static permittivity of 15 to 29 by axis. Of two sites it is on the one that is lowest at a charge of +1, by 0.33 eV in PBEsol. Its other charges were started only there, and on another site its levels may differ.", "Only the nearest neighbours are listed, so longer bonds may be left out."], "caution": "Some of these results are doubtful; see the notes after them.", "values": {"host_band_gap_eV": 0.5, "stable_charges": [1, 0], "transition_levels": [{"charges": "+1/0", "above_valence_band_eV": 0.47, "below_conduction_band_eV": 0.02, "kind": "shallow donor"}], "formation_energy_with_fermi_level_at_valence_band_top_eV": {"+1": -0.23, "0": 0.24}, "formation_energy_with_fermi_level_in_mid_gap_eV": 0.02, "growth_for_these_energies": {"favours_the_defect": "most", "chemical_potentials_from_elements_at_0_K_eV": {"La": -1.97, "Sr": -1.03}, "in_equilibrium_with": ["solid SrGe from the Materials Project", "solid LaGaN (structure by analogy)"]}}, "structure": {"cell": {"a": 6.915, "b": 4.065, "c": 8.772, "beta": 108.63}, "sites": [["Sr", "2e", 0.1871, 0.25, 0.3776], ["Sr", "2e", 0.2016, 0.25, 0.9661], ["Ga", "2e", 0.5351, 0.25, 0.7533], ["Ge", "2e", 0.6747, 0.25, 0.2987], ["N", "2e", 0.8224, 0.25, 0.8293]], "relaxed_in": "r²SCAN", "starting_structure": "a calculated one from the Materials Project"}, "ground_state": {"method": "r²SCAN", "program": "our DFT code", "energy_above_hull_meV_per_atom": 0, "magnetic_order": "none"}, "notes_on_the_results": {"notes": ["Aligned by the mean electrostatic potential, HSE06's valence-band top lies 0.20 eV below r²SCAN's, and its conduction-band bottom 0.10 eV above r²SCAN's, whose gap is 0.20 eV with the supercell's settings. Unless it is said below, a deep level stays put while those edges move, so its depth changes by that edge's shift.", "The level (+1/0) is shallow: no deeper state of its electron was found by a search that began in PBEsol, and a hydrogen-like model with a calculated band mass of 0.74 free-electron masses binds it by roughly 0.024 eV.", "At a charge of +1, it has 3 N at 2.36 to 2.52 Å and 2 Ge at 3.42 Å, where Sr had 3 N at 2.51 to 2.75 Å and 2 Ge at 3.39 Å.", "Where La has a partly filled d or f shell, its levels are less sure, since r²SCAN misplaces such a shell. At a charge of −1 the extra electrons spread widely from each of the search's usual starting structures that settled in PBEsol, whose conduction band lies too low. So four distorted starting structures were relaxed again at a k-point where that band lies 0.33 eV higher. None gave a settled structure with those electrons localised in the gap. A DX centre isn't ruled out.", "N₂ is taken as no richer than at 1000 K and 1 bar, and all else is at 0 K. With the Fermi level less than 0.23 eV above the valence-band top its energy is below zero, so it would form until it had pushed the Fermi level back.", "The remaining notes are on the crystal's structure and ground state.", "In r²SCAN, a gap as narrow as this crystal's is often half the real one, or less."]}, "run_times": {"this_property": ["Our DFT code, r²SCAN single point (10 atoms, 36 k-points): 8 s on 4 vCPUs (AMD EPYC).", "Our DFT code, HSE06 single point with band energies (10 atoms, 72 k-points, bands at 3 k-points): 1.8 min on 16 vCPUs (AMD EPYC).", "Our DFT code, r²SCAN single point with band energies (10 atoms, 96 k-points, bands at 4 k-points): 13 s on 4 vCPUs (AMD EPYC).", "Our DFT code, r²SCAN DFPT Γ-point phonons, permittivity and Born charges with their ground state (10 atoms, 96 k-points, 672-point k-mesh for the density and further k-points of its own for the field's response): 3.1 min on 16 vCPUs (AMD EPYC).", "pydefect, finite-size charge corrections, 10 runs: 2 to 4 s each on 4 vCPUs, summing to 26 s.", "Its runs, timed or not, include those on the perfect crystal, and any on an element, but not those behind its hull of competing phases."]}}